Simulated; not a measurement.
{"formula": "SiP2O7", "space_group": "P6_3/m", "property": "Raman spectrum", "method": {"name": "harmonic modes at Γ, from force constants, Born charges and Raman tensors by perturbation theory in r²SCAN, with Placzek's formula for a powder's areas at 532 nm and 300 K, off resonance", "program": "The DFT code, with our own scripts for the modes, their symmetries and their areas", "known_error": "In our tests on 40 insulators, half of 110 measured Raman lines were met within 1.4%, and nine in ten within 7%; the line of largest area was the one that is measured strongest in 8 of 10 crystals (whose spectra we took from memory), and no efficiency was set against a measured one."}, "notes": ["Strongest means of largest area. Widths aren't calculated, and a narrow line may stand taller.", "Only a few kinds of bond are examined in naming a mode's motion, so it may also stretch others.", "The remaining notes are on the crystal's structure and ground state.", "A real form can lie above another if it is made at high pressure or temperature. DFT can also misrank two forms, as r²SCAN puts rutile above anatase, and hcp Co above bcc.", "The gap in r²SCAN is typically 20 to 30% too narrow, by our tests."], "caution": "Some of these results are doubtful; see the notes after them.", "structure": {"cell": {"a": 4.718, "c": 12.032}, "sites": [["Si", "2b", 0, 0, 0], ["P", "4f", "1/3", "2/3", 0.12], ["O", "2c", "1/3", "2/3", 0.25], ["O", "12i", 0.0637, 0.3298, 0.086]], "relaxed_in": "r²SCAN", "starting_structure": "a measured one from the Crystallography Open Database"}, "values": {"lines_allowed_by_symmetry": 13, "strongest_line_cm-1": 330, "strongest_line_percent_of_area": 37, "strongest_line_efficiency_1e-9_per_cm_per_sr": 39, "total_efficiency_1e-9_per_cm_per_sr": 110, "lines": [{"frequency_cm-1": 111, "symmetry": "E2g", "area_percent_of_strongest": "<1", "kinetic_energy_and_motion": "O 94%; bends P₂O₇ groups"}, {"frequency_cm-1": 172, "symmetry": "E1g", "area_percent_of_strongest": 8, "kinetic_energy_and_motion": "O 83%, P 17%; turns P₂O₇ groups"}, {"frequency_cm-1": 228, "symmetry": "E2g", "area_percent_of_strongest": "<1", "kinetic_energy_and_motion": "O 79%, P 21%; shifts P₂O₇ groups"}, {"frequency_cm-1": 330, "symmetry": "Ag", "area_percent_of_strongest": 100, "kinetic_energy_and_motion": "O 99%; turns P₂O₇ groups"}, {"frequency_cm-1": 448, "symmetry": "E1g", "area_percent_of_strongest": 6, "kinetic_energy_and_motion": "O 81%, P 19%; bends P₂O₇ groups"}, {"frequency_cm-1": 481, "symmetry": "E2g", "area_percent_of_strongest": 7, "kinetic_energy_and_motion": "O 91%; bends P₂O₇ groups"}, {"frequency_cm-1": 493, "symmetry": "Ag", "area_percent_of_strongest": 42, "kinetic_energy_and_motion": "O 90%; bends P₂O₇ groups"}, {"frequency_cm-1": 603, "symmetry": "E1g", "area_percent_of_strongest": 2, "kinetic_energy_and_motion": "O 74%, P 26%; bends P₂O₇ groups"}, {"frequency_cm-1": 609, "symmetry": "E2g", "area_percent_of_strongest": 12, "kinetic_energy_and_motion": "O 75%, P 25%; bends P₂O₇ groups"}, {"frequency_cm-1": 730, "symmetry": "Ag", "area_percent_of_strongest": 23, "kinetic_energy_and_motion": "P 74%, O 26%; stretches P–O symmetrically"}, {"frequency_cm-1": 1100, "symmetry": "E1g", "area_percent_of_strongest": 3, "kinetic_energy_and_motion": "O 62%, P 38%; stretches P–O antisymmetrically"}, {"frequency_cm-1": 1102, "symmetry": "E2g", "area_percent_of_strongest": 14, "kinetic_energy_and_motion": "O 62%, P 38%; stretches P–O antisymmetrically"}, {"frequency_cm-1": 1172, "symmetry": "Ag", "area_percent_of_strongest": 55, "kinetic_energy_and_motion": "O 86%; stretches P–O symmetrically"}], "optical_modes_by_where_symmetry_allows_them": {"Raman": "4Ag + 4E1g + 5E2g", "infrared": "5Au + 5E1u", "neither Raman nor infrared": "5Bg + 5Bu + 5E2u"}, "mean_electronic_permittivity": 2.51}, "ground_state": {"method": "r²SCAN", "program": "dft", "energy_above_hull_meV_per_atom": 6, "magnetic_order": "none"}, "notes_on_the_results": {"notes": ["In the vibration at 330 cm⁻¹, with the largest move of an atom taken as 0.1 Å, the first-order changes of length include +0.01 to +0.02 Å for P–O (1.51 to 1.56 Å long) and +0.03 Å for Si–O (1.77 Å long).", "For the three strongest lines, the sites with at least 15% of the kinetic energy are: O2 (99%) in the Ag line at 330 cm⁻¹; O2 (86%) in the Ag line at 1172 cm⁻¹; O2 (90%) in the Ag line at 493 cm⁻¹. An element's sites are numbered in the structure's order.", "Its harmonic spectrum, by frozen waves, has a mode of 36i cm⁻¹ at K, so the crystal may distort at 0 K, and all of this is for the undistorted structure.", "The remaining notes are on the crystal's structure and ground state.", "The crystal's relaxation began in space group P6_3 with 20 atoms in the primitive cell, and ended within 0.03 Å of the higher symmetry of space group P6_3/m.", "The crystal lies 6 meV per atom above another structure of this formula, a measured one (COD 8103663) in space group P2_1/c."]}, "run_times": {"this_property": ["r²SCAN DFPT Γ-point phonons, permittivity and Born charges with their ground state (20 atoms, 50 k-points, further k-points of its own for the field's response): 24 s on 16 vCPUs (AMD EPYC).", "r²SCAN DFPT Raman tensors and χ⁽²⁾ with their ground state (20 atoms, 32 k-points, 50-point k-mesh for the density and further k-points of its own for the field's response): 26 s on 16 vCPUs (AMD EPYC).", "Together these used 13 vCPU-minutes."]}}